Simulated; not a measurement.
{"formula": "ZnPd2PtO6", "space_group": "Cmmm", "property": "lattice thermal conductivity", "of": {"temperature_K": 600}, "method": {"name": "the phonons' Boltzmann equation with three-phonon, four-phonon and isotope scattering but none by electrons, and wave-like tunnelling between branches, on forces from r²SCAN", "program": "The DFT code, phono3py 4.13 and FourPhonon 1.3, with our own scripts for the force constants", "known_error": "In our test of r²SCAN near 300 K on 44 crystals that are bonded in three dimensions, it lay typically 13% above single crystals' measured values and 50% above polycrystals', and one in ten was off by a factor of 2. None of those was a metal or a magnet, or held hydrogen."}, "notes": ["The crystal is taken as perfectly ordered, and any mixing of its elements on one kind of site, as in a solid solution, would usually lower the conductivity, and greatly if their masses differ widely.", "The conductivity is a mean over directions, for the perfect lattice as it is at 0 K, whether or not that survives to this temperature.", "The force constants were fitted to the forces in 128 randomly displaced supercells, without the long-range forces of Born charges, which need a gap.", "In r²SCAN the crystal has no gap, or one of under 0.1 eV. Heat that electrons carry, which is most of a good metal's, is left out, and so is their scattering of phonons. In our test, InAs, InSb and black phosphorus, whose calculated gaps are under 0.1 eV, came within 13% of their measured conductivities. Cu, TiC and θ-TaN came within 15% of the lattice's part in published calculations that have that scattering, but W was 4 times as high. Al was about 2 to 3.5 times as high as published even without it. TiN, HfN, TaC and NbC, which were checked for their high values, were 4 to 9 times as high as published lattice parts.", "The strongest bonds set the cubic forces' share, which says little of a loosely held atom.", "The carriers' medians are weighted by the heat that each mode carries, and that of the free path needn't be the product of the other two. These medians follow whichever modes still carry the heat, so more scattering can raise them.", "Branches are counted from the lowest at each wavevector.", "The phonons' mesh has 910 wavevectors, and a listed mode's share of the heat is that of all its equivalent wavevectors together. The modes nearest Γ also stand for the longer waves that the mesh misses, so their shares, and those of the lowest frequencies, depend on the mesh. The four-phonon rates are sampled at random, so the lifetime and share of a mode that is scattered mostly that way can be far off.", "Tunnelling between branches is in the conductivity, and is left out of the shares of the heat and of the medians.", "An element's sites are numbered in the order in which the structure lists them.", "The heat capacity and the diffusivity too are the vibrations' alone.", "The supercells' electrons are smeared by 0.2 eV, which weakens any anomaly that comes from the Fermi surface.", "Wavevectors q are in the reciprocal axes of the conventional cell. After ≡ comes the shortest equivalent one.", "The values leave out spin–orbit coupling."], "caution": "The crystal's structure or ground state is in some doubt; see the notes after the results.", "structure": {"cell": {"a": 7.127, "b": 9.913, "c": 3.132}, "sites": [["Zn", "2a", 0, 0, 0], ["Pd", "4f", 0.25, 0.25, 0.5], ["Pt", "2b", 0.5, 0, 0], ["O", "4j", 0, 0.1492, 0.5], ["O", "8p", 0.2079, 0.3733, 0]], "relaxed_in": "r²SCAN", "starting_structure": "a calculated one from the Open Quantum Materials Database"}, "values": {"conductivity_W_per_m_K": 7.6, "conductivity_by_axis_W_per_m_K": {"a": 7.2, "b": 6.5, "c": 8.9}, "isotopically_pure_conductivity_W_per_m_K": 7.6, "conductivity_in_100_nm_grains_W_per_m_K": 5.3, "conductivity_by_axis_within_one_100_nm_grain_W_per_m_K": {"a": 4.8, "b": 4.6, "c": 6.5}, "frequency_below_which_heat_is_carried_in_100_nm_grains_cm-1": {"50%": 113, "90%": 439}, "percent_of_heat_by_the_lowest_three_branches_in_100_nm_grains": 49, "lattice_thermal_diffusivity_mm2_per_s": 2.2, "isochoric_heat_capacity_MJ_per_m3_K": 3.44, "heat_carriers": {"median_free_path_nm": 22, "median_speed_km_per_s": 3.0, "median_lifetime_ps": 8.3, "percent_of_heat_capacity_that_carries_half_the_heat": 1.0}, "frequency_below_which_heat_is_carried_cm-1": {"50%": 68, "90%": 329}, "percent_of_heat_by_frequency_cm-1": {"0 to 100": 61, "100 to 200": 19, "200 to 300": 10, "300 to 400": 3, "400 to 500": 2, "500 to 600": 3, "over 600": 2}, "percent_of_heat_by_branch": {"1": 18, "2": 29, "3": 17, "4": 3, "5": 3, "6": 2, "7 to 30": 28}, "modes_that_carry_the_most_heat": [{"branch": 2, "at": "q = (0, 0, 1/13)", "equivalent_wavevectors": 2, "frequency_cm-1": 23, "speed_km_per_s": 2.8, "lifetime_ps": 210, "percent_of_heat": 4.2}, {"branch": 1, "at": "q = (1/7, 0, 0)", "equivalent_wavevectors": 2, "frequency_cm-1": 19, "speed_km_per_s": 2.9, "lifetime_ps": 230, "percent_of_heat": 3.7}, {"branch": 3, "at": "q = (0, 1/5, 0)", "equivalent_wavevectors": 2, "frequency_cm-1": 43, "speed_km_per_s": 6.4, "lifetime_ps": 39, "percent_of_heat": 3.1}, {"branch": 3, "at": "q = (0, 0, 1/13)", "equivalent_wavevectors": 2, "frequency_cm-1": 44, "speed_km_per_s": 5.1, "lifetime_ps": 39, "percent_of_heat": 2.5}, {"branch": 3, "at": "q = (1/7, 0, 1/13)", "equivalent_wavevectors": 4, "frequency_cm-1": 58, "speed_km_per_s": 5.2, "lifetime_ps": 23, "percent_of_heat": 2.4}, {"branch": 3, "at": "q = (1/7, 1/5, 0)", "equivalent_wavevectors": 4, "frequency_cm-1": 61, "speed_km_per_s": 6.1, "lifetime_ps": 17, "percent_of_heat": 2.2}, {"branch": 2, "at": "q = (0, 1/5, 1/13)", "equivalent_wavevectors": 4, "frequency_cm-1": 34, "speed_km_per_s": 3.2, "lifetime_ps": 50, "percent_of_heat": 2.0}, {"branch": 3, "at": "q = (1/7, 1/5, 1/13)", "equivalent_wavevectors": 8, "frequency_cm-1": 70, "speed_km_per_s": 5.4, "lifetime_ps": 9.8, "percent_of_heat": 1.9}], "heat_capacity_weighted_anharmonic_linewidth_percent_of_frequency": 3.4, "that_linewidth_without_four_phonon_scattering_percent": 2.1, "cubic_forces_at_classical_thermal_displacements_percent_of_harmonic": 18, "four_phonon_percent_of_heat_carrying_phonons_scattering": 17, "tunnelling_percent_of_conductivity": 5}, "ground_state": {"method": "r²SCAN", "program": "dft", "energy_above_hull_meV_per_atom": 37, "magnetic_order": "none"}, "notes_on_the_results": {"notes": ["The conductivity would be 26% higher without four-phonon scattering, and 1% lower in the relaxation-time approximation.", "Our own correction for the longest sound waves, which phono3py's mesh samples poorly, gives 12% of the conductivity.", "The grains' walls are taken to scatter every phonon. The conductivity in grains includes 0.41 W/(m K) of tunnelling, which was calculated again with the walls' scattering added to the modes' widths. The values by axis within one grain include tunnelling.", "Tunnelling isn't calculated again for the mean values without four-phonon scattering and with one isotope of each element, but is held at 0.41 W/(m K).", "By the fitted force constants, the lowest optical mode at Γ is 97 cm⁻¹, moving the atoms mostly along a, with 86% of its kinetic energy on Zn; and the lowest mode of the waves that double the cell, at the zone-boundary point q = (1, 0, 0) ≡ (0, 1, 0), is 45 cm⁻¹, moving the atoms mostly along c, with 73% of its kinetic energy on Pd and 27% on O (19% on O2). A mode can be low because its atoms are heavy, so these shares needn't show which atom is held most loosely.", "A separate calculation of its harmonic spectrum, by frozen waves, found no imaginary mode at its own wavevectors.", "The remaining notes are on the crystal's structure and ground state.", "The ground state's bands, in r²SCAN, touch or overlap only slightly, and that functional can close a real gap."]}, "run_times": {"this_property": ["Drawing of randomly displaced supercells: 2 s on 4 vCPUs (AMD EPYC).", "r²SCAN single point, 132 runs: from 12 s (30 atoms, 48 k-points) to 41 s (50 atoms, 80 k-points) on 16 vCPUs, summing to 47 min.", "phono3py and FourPhonon, phonon Boltzmann transport with three-phonon scattering and randomly sampled four-phonon processes, after a fit of force constants to given forces (10 atoms, 910 three-phonon q-points): 4.4 min on 16 vCPUs (AMD EPYC).", "Together these used 14 vCPU-hours."]}}